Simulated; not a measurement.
{"formula": "Ba2Cr2Ti4O13", "space_group": "C2/m", "property": "infrared spectrum", "method": {"name": "r²SCAN+U (U = 1 eV on Cr and 1.4 eV on Ti), from the harmonic vibrations at Γ and the Born charges, with those charges from Berry phases, and with the electronic permittivity in HSE06", "program": "dft", "known_error": "In our tests of r²SCAN on 200 measured infrared and Raman lines of 41 crystals, half of the frequencies were within 1.6% and nine in ten within 7%, soft ones worst, but no intensity was compared with a measurement; none of those tests was on a magnet."}, "notes": ["In our tests HSE06's electronic permittivity was 5% below the measured one in MnO, and 7 to 25% below PBEsol+U's in four oxides.", "By symmetry, the optical modes are 20Ag + 10Bg, seen in Raman spectra alone; and 10Au + 20Bu, seen in infrared spectra alone.", "Only a few kinds of bond are examined in naming a mode's motion, so it may also stretch others.", "The magnetic order has less symmetry than the atoms, and the modes are averaged over its domains, so any splitting that it causes is left out.", "The lines are at their harmonic, transverse frequencies. Stability away from Γ wasn't calculated. Intensities are areas, averaged over directions and for a mole of the formula as it's written. A relative one has the largest as 100, and is null where symmetry forbids the line. Brackets give the direction of the field that is absorbed. Only the main shares of the kinetic energy are given.", "The remaining notes are on the crystal's structure and ground state.", "In our tests on oxides, the gap in r²SCAN with a U missed measured ones by 0.5 eV on average, and was about as often too wide as too narrow.", "r²SCAN+U can choose the wrong magnetic order, or give one to a crystal that really has none."], "caution": "Some of these results are doubtful; see the notes after them.", "structure": {"cell": {"a": 14.934, "b": 3.912, "c": 9.143, "beta": 98.17}, "sites": [["Ba", "4i", 0.4472, 0, 0.228], ["Cr", "4i", 0.2437, 0, 0.7592], ["Ti", "4i", 0.1245, 0, 0.0876], ["Ti", "4i", 0.1665, 0, 0.4364], ["O", "2a", 0, 0, 0], ["O", "4i", 0.0686, 0, 0.3009], ["O", "4i", 0.1297, 0, 0.6176], ["O", "4i", 0.1697, 0, 0.9169], ["O", "4i", 0.2385, 0, 0.2441], ["O", "4i", 0.3009, 0, 0.5715], ["O", "4i", 0.3666, 0, 0.8841]], "relaxed_in": "r²SCAN+U (U = 1 eV on Cr and 1.4 eV on Ti)", "starting_structure": "a calculated one from the Materials Project"}, "values": {"infrared_active_lines": 30, "strongest_line_cm-1": 630, "its_intensity_km_per_mol": 2705, "total_intensity_km_per_mol": 27759, "highest_polar_longitudinal_frequency_cm-1": 897, "lines": [{"frequency_cm-1": 82, "symmetry": "Ag", "relative_intensity": null, "raman_active": true, "kinetic_energy": "Ba 95%"}, {"frequency_cm-1": 89, "symmetry": "Ag", "relative_intensity": null, "raman_active": true, "kinetic_energy": "Ba 95%"}, {"frequency_cm-1": 91, "symmetry": "Bg", "relative_intensity": null, "raman_active": true, "kinetic_energy": "Ba 97%"}, {"frequency_cm-1": 95, "symmetry": "Bu (⊥ b)", "relative_intensity": 12, "raman_active": false, "kinetic_energy": "Ba 63%, O 20%"}, {"frequency_cm-1": 116, "symmetry": "Au (∥ b)", "relative_intensity": 6, "raman_active": false, "kinetic_energy": "Ba 62%"}, {"frequency_cm-1": 126, "symmetry": "Bu (⊥ b)", "relative_intensity": 13, "raman_active": false, "kinetic_energy": "Ba 63%, O 20%"}, {"frequency_cm-1": 151, "symmetry": "Au (∥ b)", "relative_intensity": 0, "raman_active": false, "kinetic_energy": "Ti 84%, O 15%"}, {"frequency_cm-1": 154, "symmetry": "Ag", "relative_intensity": null, "raman_active": true, "kinetic_energy": "O 59%, Cr 26%"}, {"frequency_cm-1": 156, "symmetry": "Bg", "relative_intensity": null, "raman_active": true, "kinetic_energy": "Ti 76%"}, {"frequency_cm-1": 170, "symmetry": "Bu (⊥ b)", "relative_intensity": 3, "raman_active": false, "kinetic_energy": "Ti 54%, O 44%"}, {"frequency_cm-1": 182, "symmetry": "Bg", "relative_intensity": null, "raman_active": true, "kinetic_energy": "Ti 88%"}, {"frequency_cm-1": 190, "symmetry": "Ag", "relative_intensity": null, "raman_active": true, "kinetic_energy": "Ti 48%, Cr 29%, O 22%"}, {"frequency_cm-1": 216, "symmetry": "Au (∥ b)", "relative_intensity": 88, "raman_active": false, "kinetic_energy": "Ti 53%, Cr 27%, O 20%"}, {"frequency_cm-1": 223, "symmetry": "Bg", "relative_intensity": null, "raman_active": true, "kinetic_energy": "Cr 51%, O 33%"}, {"frequency_cm-1": 228, "symmetry": "Ag", "relative_intensity": null, "raman_active": true, "kinetic_energy": "O 48%, Cr 31%, Ti 19%"}, {"frequency_cm-1": 239, "symmetry": "Bu (⊥ b)", "relative_intensity": 9, "raman_active": false, "kinetic_energy": "O 70%, Ti 26%"}, {"frequency_cm-1": 254, "symmetry": "Au (∥ b)", "relative_intensity": 12, "raman_active": false, "kinetic_energy": "O 88%"}, {"frequency_cm-1": 255, "symmetry": "Ag", "relative_intensity": null, "raman_active": true, "kinetic_energy": "Ti 55%, O 42%"}, {"frequency_cm-1": 258, "symmetry": "Bu (⊥ b)", "relative_intensity": 75, "raman_active": false, "kinetic_energy": "O 61%, Ti 27%"}, {"frequency_cm-1": 264, "symmetry": "Au (∥ b)", "relative_intensity": 23, "raman_active": false, "kinetic_energy": "O 94%"}, {"frequency_cm-1": 277, "symmetry": "Bu (⊥ b)", "relative_intensity": 2, "raman_active": false, "kinetic_energy": "O 54%, Ti 35%"}, {"frequency_cm-1": 277, "symmetry": "Bg", "relative_intensity": null, "raman_active": true, "kinetic_energy": "O 94%"}, {"frequency_cm-1": 281, "symmetry": "Ag", "relative_intensity": null, "raman_active": true, "kinetic_energy": "O 54%, Ti 34%"}, {"frequency_cm-1": 291, "symmetry": "Bu (⊥ b)", "relative_intensity": 10, "raman_active": false, "kinetic_energy": "O 56%, Ti 29%"}, {"frequency_cm-1": 292, "symmetry": "Bg", "relative_intensity": null, "raman_active": true, "kinetic_energy": "O 80%"}, {"frequency_cm-1": 308, "symmetry": "Au (∥ b)", "relative_intensity": 45, "raman_active": false, "kinetic_energy": "O 89%"}, {"frequency_cm-1": 312, "symmetry": "Ag", "relative_intensity": null, "raman_active": true, "kinetic_energy": "O 61%, Ti 22%, Cr 16%"}, {"frequency_cm-1": 314, "symmetry": "Bg", "relative_intensity": null, "raman_active": true, "kinetic_energy": "O 95%"}, {"frequency_cm-1": 321, "symmetry": "Au (∥ b)", "relative_intensity": 3, "raman_active": false, "kinetic_energy": "O 81%, Cr 19%"}, {"frequency_cm-1": 324, "symmetry": "Ag", "relative_intensity": null, "raman_active": true, "kinetic_energy": "O 62%, Ti 23%"}, {"frequency_cm-1": 327, "symmetry": "Bu (⊥ b)", "relative_intensity": 6, "raman_active": false, "kinetic_energy": "O 78%"}, {"frequency_cm-1": 338, "symmetry": "Bu (⊥ b)", "relative_intensity": 48, "raman_active": false, "kinetic_energy": "O 44%, Cr 34%, Ti 21%"}, {"frequency_cm-1": 351, "symmetry": "Ag", "relative_intensity": null, "raman_active": true, "kinetic_energy": "O 80%, Ti 18%"}, {"frequency_cm-1": 381, "symmetry": "Ag", "relative_intensity": null, "raman_active": true, "kinetic_energy": "O 54%, Ti 35%"}, {"frequency_cm-1": 381, "symmetry": "Bu (⊥ b)", "relative_intensity": 36, "raman_active": false, "kinetic_energy": "O 76%"}, {"frequency_cm-1": 404, "symmetry": "Bu (⊥ b)", "relative_intensity": 33, "raman_active": false, "kinetic_energy": "O 71%, Cr 21%"}, {"frequency_cm-1": 415, "symmetry": "Bu (⊥ b)", "relative_intensity": 44, "raman_active": false, "kinetic_energy": "O 63%, Ti 23%"}, {"frequency_cm-1": 428, "symmetry": "Ag", "relative_intensity": null, "raman_active": true, "kinetic_energy": "O 92%"}, {"frequency_cm-1": 435, "symmetry": "Au (∥ b)", "relative_intensity": 82, "raman_active": false, "kinetic_energy": "O 88%", "motion": "stretches Ti–O"}, {"frequency_cm-1": 442, "symmetry": "Bu (⊥ b)", "relative_intensity": 12, "raman_active": false, "kinetic_energy": "O 95%"}, {"frequency_cm-1": 443, "symmetry": "Ag", "relative_intensity": null, "raman_active": true, "kinetic_energy": "O 80%, Cr 19%"}, {"frequency_cm-1": 457, "symmetry": "Bu (⊥ b)", "relative_intensity": 0, "raman_active": false, "kinetic_energy": "O 93%"}, {"frequency_cm-1": 461, "symmetry": "Ag", "relative_intensity": null, "raman_active": true, "kinetic_energy": "O 71%, Ti 19%"}, {"frequency_cm-1": 477, "symmetry": "Au (∥ b)", "relative_intensity": 90, "raman_active": false, "kinetic_energy": "O 93%", "motion": "stretches Ti–O"}, {"frequency_cm-1": 477, "symmetry": "Bg", "relative_intensity": null, "raman_active": true, "kinetic_energy": "O 89%", "motion": "stretches Ti–O"}, {"frequency_cm-1": 484, "symmetry": "Ag", "relative_intensity": null, "raman_active": true, "kinetic_energy": "O 88%"}, {"frequency_cm-1": 490, "symmetry": "Bu (⊥ b)", "relative_intensity": 15, "raman_active": false, "kinetic_energy": "O 81%"}, {"frequency_cm-1": 496, "symmetry": "Ag", "relative_intensity": null, "raman_active": true, "kinetic_energy": "O 66%, Ti 28%", "motion": "stretches Ti–O"}, {"frequency_cm-1": 530, "symmetry": "Bu (⊥ b)", "relative_intensity": 98, "raman_active": false, "kinetic_energy": "O 75%, Ti 19%"}, {"frequency_cm-1": 534, "symmetry": "Bg", "relative_intensity": null, "raman_active": true, "kinetic_energy": "O 92%", "motion": "stretches Ti–O"}, {"frequency_cm-1": 550, "symmetry": "Ag", "relative_intensity": null, "raman_active": true, "kinetic_energy": "O 76%, Cr 15%"}, {"frequency_cm-1": 593, "symmetry": "Au (∥ b)", "relative_intensity": 11, "raman_active": false, "kinetic_energy": "O 91%"}, {"frequency_cm-1": 602, "symmetry": "Bg", "relative_intensity": null, "raman_active": true, "kinetic_energy": "O 95%"}, {"frequency_cm-1": 630, "symmetry": "Bu (⊥ b)", "relative_intensity": 100, "raman_active": false, "kinetic_energy": "O 91%", "motion": "stretches Ti–O"}, {"frequency_cm-1": 645, "symmetry": "Ag", "relative_intensity": null, "raman_active": true, "kinetic_energy": "O 74%, Ti 24%", "motion": "stretches Ti–O"}, {"frequency_cm-1": 708, "symmetry": "Bu (⊥ b)", "relative_intensity": 98, "raman_active": false, "kinetic_energy": "O 84%", "motion": "stretches Ti–O"}, {"frequency_cm-1": 739, "symmetry": "Bu (⊥ b)", "relative_intensity": 43, "raman_active": false, "kinetic_energy": "O 90%", "motion": "stretches Ti–O"}, {"frequency_cm-1": 774, "symmetry": "Ag", "relative_intensity": null, "raman_active": true, "kinetic_energy": "O 89%", "motion": "stretches Ti–O"}, {"frequency_cm-1": 819, "symmetry": "Ag", "relative_intensity": null, "raman_active": true, "kinetic_energy": "O 81%, Ti 18%", "motion": "stretches Ti–O"}, {"frequency_cm-1": 872, "symmetry": "Bu (⊥ b)", "relative_intensity": 8, "raman_active": false, "kinetic_energy": "O 81%, Ti 18%", "motion": "stretches Ti–O"}]}, "ground_state": {"method": "r²SCAN+U", "program": "dft", "energy_above_hull_meV_per_atom": 1, "magnetic_order": "antiferromagnetic"}, "notes_on_the_results": {"notes": ["The second strongest line, at 708 cm⁻¹, is 98% as strong as the strongest, so a small error could make them change places.", "The Born charges, as means over directions and each element's atoms, are 2.95 for Ba, 3.22 for Cr, 5.18 for Ti and −2.54 for O. A line's dipole needn't follow from the mean Born charges, since their principal values run from 3.02 to 6.46 for Ti and from −5.79 to −1.14 for O."]}, "run_times": {"this_property": ["r²SCAN+U finite-difference Γ-point phonons with their ground state (42 atoms, 36 k-points, spin-polarised): 55 min on 16 vCPUs (AMD EPYC).", "r²SCAN+U single point with Berry-phase polarisation, 64 runs (42 atoms, 4×4×4 k-mesh, spin-polarised): 34 s to 4.2 min each on 16 vCPUs, summing to 1.8 h.", "HSE06 single point (42 atoms, 12 k-points, spin-polarised): 3.5 min on 16 vCPUs (Intel Xeon).", "HSE06 DFPT permittivity and Born charges with their ground state (42 atoms, 12 k-points, further k-points of its own for the field's response, spin-polarised): 20 min on 32 vCPUs (Intel Xeon).", "Together these used 55 vCPU-hours."]}}